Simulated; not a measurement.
{"formula": "LaBSe3", "space_group": "Pna2_1", "property": "infrared spectrum", "method": {"name": "r²SCAN, from the harmonic vibrations at Γ and the Born charges", "program": "dft", "known_error": "In our tests of r²SCAN on 200 measured infrared and Raman lines of 41 crystals, half of the frequencies were within 1.6% and nine in ten within 7%, soft ones worst, but no intensity was compared with a measurement."}, "notes": ["By symmetry, the optical modes are 15A2, seen in Raman spectra alone; and 14A1 + 14B1 + 14B2, seen in both Raman and infrared spectra.", "Only a few kinds of bond are examined in naming a mode's motion, so it may also stretch others.", "The lines are at their harmonic, transverse frequencies. Stability away from Γ wasn't calculated. Intensities are areas, averaged over directions and for a mole of the formula as it's written. A relative one has the largest as 100, and is null where symmetry forbids the line. Brackets give the direction of the field that is absorbed. Only the main shares of the kinetic energy are given.", "The remaining notes are on the crystal's structure and ground state.", "The gap in r²SCAN is typically 20 to 30% too narrow, by our tests."], "caution": "Some of these results are doubtful; see the notes after them.", "values": {"infrared_active_lines": 42, "strongest_line_cm-1": 702, "its_intensity_km_per_mol": 426, "total_intensity_km_per_mol": 1960, "highest_polar_longitudinal_frequency_cm-1": 765, "lines": [{"frequency_cm-1": 59, "symmetry": "A1 (∥ c)", "relative_intensity": 0, "raman_active": true, "kinetic_energy": "La 57%, Se 41%"}, {"frequency_cm-1": 59, "symmetry": "B2 (∥ b)", "relative_intensity": 0, "raman_active": true, "kinetic_energy": "Se 58%, La 40%"}, {"frequency_cm-1": 61, "symmetry": "B2 (∥ b)", "relative_intensity": 16, "raman_active": true, "kinetic_energy": "Se 69%, La 30%", "motion": "stretches La–Se"}, {"frequency_cm-1": 63, "symmetry": "A2", "relative_intensity": null, "raman_active": true, "kinetic_energy": "Se 52%, La 46%"}, {"frequency_cm-1": 67, "symmetry": "A2", "relative_intensity": null, "raman_active": true, "kinetic_energy": "La 50%, Se 49%", "motion": "stretches La–Se"}, {"frequency_cm-1": 68, "symmetry": "A1 (∥ c)", "relative_intensity": 0, "raman_active": true, "kinetic_energy": "La 65%, Se 35%"}, {"frequency_cm-1": 73, "symmetry": "B1 (∥ a)", "relative_intensity": 0, "raman_active": true, "kinetic_energy": "Se 75%, La 22%", "motion": "shifts BSe₃ groups"}, {"frequency_cm-1": 75, "symmetry": "A1 (∥ c)", "relative_intensity": 0, "raman_active": true, "kinetic_energy": "Se 68%, La 30%", "motion": "stretches La–Se"}, {"frequency_cm-1": 76, "symmetry": "A2", "relative_intensity": null, "raman_active": true, "kinetic_energy": "Se 78%, La 20%"}, {"frequency_cm-1": 83, "symmetry": "A2", "relative_intensity": null, "raman_active": true, "kinetic_energy": "Se 71%, La 28%", "motion": "turns BSe₃ groups"}, {"frequency_cm-1": 83, "symmetry": "A1 (∥ c)", "relative_intensity": 0, "raman_active": true, "kinetic_energy": "Se 94%", "motion": "shifts BSe₃ groups"}, {"frequency_cm-1": 87, "symmetry": "B1 (∥ a)", "relative_intensity": 3, "raman_active": true, "kinetic_energy": "Se 91%", "motion": "turns BSe₃ groups"}, {"frequency_cm-1": 88, "symmetry": "B2 (∥ b)", "relative_intensity": 7, "raman_active": true, "kinetic_energy": "Se 58%, La 41%"}, {"frequency_cm-1": 92, "symmetry": "B1 (∥ a)", "relative_intensity": 6, "raman_active": true, "kinetic_energy": "La 66%, Se 33%", "motion": "stretches La–Se"}, {"frequency_cm-1": 94, "symmetry": "B2 (∥ b)", "relative_intensity": 0, "raman_active": true, "kinetic_energy": "Se 76%, La 23%", "motion": "turns BSe₃ groups"}, {"frequency_cm-1": 94, "symmetry": "A1 (∥ c)", "relative_intensity": 4, "raman_active": true, "kinetic_energy": "Se 79%, La 20%", "motion": "turns BSe₃ groups"}, {"frequency_cm-1": 96, "symmetry": "B1 (∥ a)", "relative_intensity": 3, "raman_active": true, "kinetic_energy": "Se 78%, La 20%"}, {"frequency_cm-1": 99, "symmetry": "A2", "relative_intensity": null, "raman_active": true, "kinetic_energy": "Se 81%, La 17%"}, {"frequency_cm-1": 100, "symmetry": "B2 (∥ b)", "relative_intensity": 1, "raman_active": true, "kinetic_energy": "Se 54%, La 44%", "motion": "stretches La–Se"}, {"frequency_cm-1": 103, "symmetry": "A2", "relative_intensity": null, "raman_active": true, "kinetic_energy": "La 51%, Se 47%", "motion": "stretches La–Se"}, {"frequency_cm-1": 104, "symmetry": "B1 (∥ a)", "relative_intensity": 15, "raman_active": true, "kinetic_energy": "Se 61%, La 37%", "motion": "stretches La–Se"}, {"frequency_cm-1": 104, "symmetry": "A2", "relative_intensity": null, "raman_active": true, "kinetic_energy": "Se 76%, La 22%"}, {"frequency_cm-1": 107, "symmetry": "A1 (∥ c)", "relative_intensity": 12, "raman_active": true, "kinetic_energy": "Se 74%, La 25%", "motion": "stretches La–Se"}, {"frequency_cm-1": 112, "symmetry": "A2", "relative_intensity": null, "raman_active": true, "kinetic_energy": "Se 81%, La 17%", "motion": "stretches La–Se"}, {"frequency_cm-1": 113, "symmetry": "B2 (∥ b)", "relative_intensity": 9, "raman_active": true, "kinetic_energy": "Se 69%, La 28%", "motion": "stretches La–Se"}, {"frequency_cm-1": 115, "symmetry": "A1 (∥ c)", "relative_intensity": 2, "raman_active": true, "kinetic_energy": "Se 85%"}, {"frequency_cm-1": 115, "symmetry": "B1 (∥ a)", "relative_intensity": 6, "raman_active": true, "kinetic_energy": "Se 79%, La 18%", "motion": "stretches La–Se"}, {"frequency_cm-1": 121, "symmetry": "B2 (∥ b)", "relative_intensity": 8, "raman_active": true, "kinetic_energy": "Se 80%, La 18%", "motion": "stretches La–Se"}, {"frequency_cm-1": 123, "symmetry": "B1 (∥ a)", "relative_intensity": 5, "raman_active": true, "kinetic_energy": "Se 60%, La 38%", "motion": "stretches La–Se"}, {"frequency_cm-1": 131, "symmetry": "A2", "relative_intensity": null, "raman_active": true, "kinetic_energy": "Se 55%, La 44%", "motion": "stretches La–Se"}, {"frequency_cm-1": 135, "symmetry": "B2 (∥ b)", "relative_intensity": 0, "raman_active": true, "kinetic_energy": "Se 79%, La 21%", "motion": "stretches La–Se"}, {"frequency_cm-1": 136, "symmetry": "A1 (∥ c)", "relative_intensity": 22, "raman_active": true, "kinetic_energy": "Se 64%, La 34%", "motion": "stretches La–Se"}, {"frequency_cm-1": 141, "symmetry": "B1 (∥ a)", "relative_intensity": 0, "raman_active": true, "kinetic_energy": "Se 64%, La 35%", "motion": "stretches La–Se"}, {"frequency_cm-1": 154, "symmetry": "A2", "relative_intensity": null, "raman_active": true, "kinetic_energy": "Se 97%", "motion": "bends BSe₃ groups"}, {"frequency_cm-1": 158, "symmetry": "B2 (∥ b)", "relative_intensity": 16, "raman_active": true, "kinetic_energy": "Se 91%", "motion": "bends BSe₃ groups"}, {"frequency_cm-1": 165, "symmetry": "B1 (∥ a)", "relative_intensity": 0, "raman_active": true, "kinetic_energy": "Se 87%", "motion": "bends BSe₃ groups"}, {"frequency_cm-1": 167, "symmetry": "A1 (∥ c)", "relative_intensity": 4, "raman_active": true, "kinetic_energy": "Se 89%", "motion": "bends BSe₃ groups"}, {"frequency_cm-1": 180, "symmetry": "A1 (∥ c)", "relative_intensity": 12, "raman_active": true, "kinetic_energy": "Se 92%", "motion": "bends BSe₃ groups"}, {"frequency_cm-1": 185, "symmetry": "B1 (∥ a)", "relative_intensity": 4, "raman_active": true, "kinetic_energy": "Se 91%", "motion": "bends BSe₃ groups"}, {"frequency_cm-1": 188, "symmetry": "B2 (∥ b)", "relative_intensity": 0, "raman_active": true, "kinetic_energy": "Se 88%", "motion": "bends BSe₃ groups"}, {"frequency_cm-1": 194, "symmetry": "A2", "relative_intensity": null, "raman_active": true, "kinetic_energy": "Se 95%", "motion": "bends BSe₃ groups"}, {"frequency_cm-1": 256, "symmetry": "A2", "relative_intensity": null, "raman_active": true, "kinetic_energy": "Se 99%", "motion": "stretches B–Se symmetrically"}, {"frequency_cm-1": 258, "symmetry": "A1 (∥ c)", "relative_intensity": 0, "raman_active": true, "kinetic_energy": "Se 99%", "motion": "stretches B–Se symmetrically"}, {"frequency_cm-1": 258, "symmetry": "B1 (∥ a)", "relative_intensity": 2, "raman_active": true, "kinetic_energy": "Se 99%", "motion": "stretches B–Se symmetrically"}, {"frequency_cm-1": 260, "symmetry": "B2 (∥ b)", "relative_intensity": 0, "raman_active": true, "kinetic_energy": "Se 99%", "motion": "stretches B–Se symmetrically"}, {"frequency_cm-1": 362, "symmetry": "B2 (∥ b)", "relative_intensity": 0, "raman_active": true, "kinetic_energy": "B 95%", "motion": "bends BSe₃ groups"}, {"frequency_cm-1": 365, "symmetry": "B1 (∥ a)", "relative_intensity": 0, "raman_active": true, "kinetic_energy": "B 94%", "motion": "bends BSe₃ groups"}, {"frequency_cm-1": 367, "symmetry": "A2", "relative_intensity": null, "raman_active": true, "kinetic_energy": "B 95%", "motion": "bends BSe₃ groups"}, {"frequency_cm-1": 369, "symmetry": "A1 (∥ c)", "relative_intensity": 0, "raman_active": true, "kinetic_energy": "B 94%", "motion": "bends BSe₃ groups"}, {"frequency_cm-1": 702, "symmetry": "B2 (∥ b)", "relative_intensity": 100, "raman_active": true, "kinetic_energy": "B 93%", "motion": "stretches B–Se antisymmetrically"}, {"frequency_cm-1": 705, "symmetry": "A1 (∥ c)", "relative_intensity": 19, "raman_active": true, "kinetic_energy": "B 93%", "motion": "stretches B–Se antisymmetrically"}, {"frequency_cm-1": 708, "symmetry": "B1 (∥ a)", "relative_intensity": 36, "raman_active": true, "kinetic_energy": "B 93%", "motion": "stretches B–Se antisymmetrically"}, {"frequency_cm-1": 712, "symmetry": "A2", "relative_intensity": null, "raman_active": true, "kinetic_energy": "B 93%", "motion": "stretches B–Se antisymmetrically"}, {"frequency_cm-1": 743, "symmetry": "A1 (∥ c)", "relative_intensity": 93, "raman_active": true, "kinetic_energy": "B 93%", "motion": "stretches B–Se antisymmetrically"}, {"frequency_cm-1": 752, "symmetry": "A2", "relative_intensity": null, "raman_active": true, "kinetic_energy": "B 93%", "motion": "stretches B–Se antisymmetrically"}, {"frequency_cm-1": 755, "symmetry": "B1 (∥ a)", "relative_intensity": 51, "raman_active": true, "kinetic_energy": "B 93%", "motion": "stretches B–Se antisymmetrically"}, {"frequency_cm-1": 763, "symmetry": "B2 (∥ b)", "relative_intensity": 0, "raman_active": true, "kinetic_energy": "B 93%", "motion": "stretches B–Se antisymmetrically"}]}, "structure": {"cell": {"a": 8.108, "b": 6.341, "c": 9.466}, "sites": [["La", "4a", 0.1146, 0.0724, 0], ["B", "4a", 0.1463, 0.5983, 0.1705], ["Se", "4a", 0.0001, 0.5964, 0.0085], ["Se", "4a", 0.175, 0.8422, 0.2949], ["Se", "4a", 0.2013, 0.8634, 0.703]], "relaxed_in": "r²SCAN", "starting_structure": "a calculated one from the Open Quantum Materials Database"}, "ground_state": {"method": "r²SCAN", "program": "dft", "energy_above_hull_meV_per_atom": 39, "magnetic_order": "none"}, "notes_on_the_results": {"notes": ["The second strongest line, at 743 cm⁻¹, is 93% as strong as the strongest, so a small error could make them change places.", "The Born charges, as means over directions and each element's atoms, are 4.25 for La, 1.53 for B and −1.93 for Se. A line's dipole needn't follow from the mean Born charges, since their principal values run from −0.31 to 2.52 for B and from −2.80 to −0.87 for Se."]}, "run_times": {"this_property": ["r²SCAN DFPT Γ-point phonons, permittivity and Born charges with their ground state (20 atoms, 36 k-points, further k-points of its own for the field's response): 93 s on 16 vCPUs (AMD EPYC)."]}}